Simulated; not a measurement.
{"formula": "Y3Ag5Al6", "space_group": "Immm", "property": "relaxed structure and formation energy", "method": {"name": "r²SCAN", "program": "dft", "known_error": "On alloys and other crystals with few anions or none in our tests, it missed measured formation enthalpies by 0.05 eV per atom and volumes by 1.5% on average. Its competing phases and elements may have used any of our builds. Put on one zero, their energies agreed within 0.13 meV per atom in nine of ten, but about one magnetic run in fifty ended in another state."}, "notes": ["A learned potential took the relaxation's first steps, and DFT finished it. No distortion of lower symmetry was looked for, except any that an order of spins or orbitals brings, so the crystal may be unstable against one.", "The hull is built from a list of measured and predicted phases of these elements, in the same method. Most of those were relaxed by a learned potential and then loosely by DFT, which in a few left the potential's cell as it was.", "In our tests the cohesive energies of 22 transition metals missed by 0.4 eV per atom on average, and a compound carries its elements' errors in proportion.", "The states at the Fermi level are averaged over about 0.1 eV.", "A label such as Y1 counts that element's sites, in the structure's order.", "The formation energy is relative to hcp Y (ferromagnetic in r²SCAN, unlike the real metal; the moments lower that metal by about 40 meV per Y atom), fcc Ag and fcc Al.", "Our list of phases has no other structure of this formula, so none was compared."], "values": {"formation_energy_eV_per_atom": -0.369, "energy_above_hull_meV_per_atom": 52, "cohesive_energy_eV_per_atom": 3.82, "band_gap_eV": 0.0, "states_at_fermi_level_per_eV_per_atom": 0.39, "unenhanced_sommerfeld_coefficient_mJ_per_K2_per_mol_of_atoms": 0.93, "density_g_per_cm3": 5.9, "volume_Å3_per_atom": 19.45, "magnetic_order": "none", "dimensions_of_bonding": 3, "is_polar": false, "nearest_neighbours_Å": {"Ag–Al": 2.59, "Y–Ag": 3.11, "Y–Al": 3.18}, "neighbours": {"Y1": "4 Al at 3.23 Å, 8 Ag at 3.31 Å and 2 Y at 3.80 Å [4 more Al at 3.72 Å]", "Y2": "8 Ag (4 at 3.11, 2 at 3.41 and 2 at 3.52 Å), 8 Al (4 at 3.18, 2 at 3.20 and 2 at 3.43 Å) and 1 Y at 3.80 Å", "Ag1": "8 Al (4 at 2.74 and 4 at 2.86 Å) and 4 Y at 3.41 Å", "Ag2": "4 Al (2 at 2.59, 1 at 2.63 and 1 at 2.73 Å), 1 Ag at 2.76 Å and 5 Y (2 at 3.11, 2 at 3.31 and 1 at 3.52 Å)", "Al1": "4 Ag (2 at 2.63 and 2 at 2.86 Å), 4 Al at 2.80 Å and 2 Y at 3.20 Å", "Al2": "4 Ag (2 at 2.59, 1 at 2.73 and 1 at 2.74 Å), 2 Al at 2.80 Å and 4 Y (2 at 3.18, 1 at 3.23 and 1 at 3.43 Å)"}, "lowest_mixture_of_other_formulas": [{"formula": "Y2Ag4Al3", "space_group": "C2/m", "share_of_atoms": 0.429, "formation_energy_eV_per_atom": -0.415, "structure_is_from": "our own calculations"}, {"formula": "Y3Ag2Al7", "space_group": "R-3m", "share_of_atoms": 0.286, "formation_energy_eV_per_atom": -0.5, "structure_is_by_analogy": true}, {"formula": "Y2Ag5Al5", "space_group": "Pmmm", "share_of_atoms": 0.286, "formation_energy_eV_per_atom": -0.354, "structure_is_from": "OQMD"}], "energy_above_that_mixture_meV_per_atom": 52}, "structure": {"cell": {"a": 4.367, "b": 9.717, "c": 12.836}, "sites": [["Y", "2a", 0, 0, 0], ["Y", "4i", 0, 0, 0.2963], ["Ag", "2d", 0.5, 0, 0.5], ["Ag", "8l", 0, 0.3577, 0.339], ["Al", "4h", 0, 0.1902, 0.5], ["Al", "8l", 0, 0.2808, 0.1347]], "relaxed_in": "r²SCAN", "before_relaxation": {"source": "a calculated one from the Alexandria database", "space_group": "Immm", "cell": {"a": 4.408, "b": 9.749, "c": 12.916}, "sites": [["Y", "2a", 0, 0, 0], ["Y", "4i", 0, 0, 0.2969], ["Ag", "2d", 0.5, 0, 0.5], ["Ag", "8l", 0, 0.3575, 0.3396], ["Al", "4h", 0, 0.1888, 0.5], ["Al", "8l", 0, 0.2819, 0.136]]}}, "notes_on_the_results": {"notes": ["No lower state came from starting with parallel spins."]}, "run_times": {"relaxation_and_ground_state": ["The learned potential PET-MAD, first guess at the structure, which DFT may not use (14 atoms): 15 s on 4 vCPUs (AMD EPYC).", "r²SCAN single point, 2 runs (14 atoms): 9 s (135 k-points, light settings) and 14 s (40 k-points, spin-polarised) on 4 vCPUs (AMD EPYC).", "r²SCAN single point, 3 runs (14 atoms): from 6 s (135 k-points, spin-polarised, light settings) to 10 s (324 k-points) on 16 vCPUs, summing to 24 s.", "r²SCAN relaxation (14 atoms, 135 k-points, 6 steps): 12 s on 16 vCPUs (AMD EPYC).", "r²SCAN single point with band energies (14 atoms, 160 k-points, bands at 135 k-points): 13 s on 16 vCPUs (AMD EPYC).", "Together these used 16 vCPU-minutes."]}}